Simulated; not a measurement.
{"formula": "CdI2", "space_group": "P3m1", "property": "spin–orbit splittings at the band edges", "method": {"name": "r²SCAN with spin–orbit coupling", "program": "dft", "known_error": "In our tests on 11 semiconductors with no atom heavier than tellurium, r²SCAN's split-off energies were typically 5% under the measured ones (in Carrier and Wei, arXiv:cond-mat/0403409), while its gaps are usually too narrow, and its spin splittings have had only one test against measurement (Sakano et al., arXiv:1205.3005)."}, "notes": ["The bands, and so the gap, were made self-consistent with spin–orbit coupling, with no atom moved.", "The remaining notes are on the crystal's structure and ground state.", "The gap of a halide in r²SCAN+rVV10 is typically 25 to 35% too narrow, by our tests.", "With spin–orbit coupling a gap in r²SCAN+rVV10 is usually too narrow, so it needn't be nearer the real one than the gap without."], "structure": {"cell": {"a": 4.247, "c": 20.684}, "sites": [["Cd", "1a", 0, 0, 0], ["Cd", "1a", 0, 0, 0.3334], ["Cd", "1b", "1/3", "2/3", 0.6666], ["I", "1a", 0, 0, 0.5835], ["I", "1b", "1/3", "2/3", 0.2503], ["I", "1b", "1/3", "2/3", 0.9169], ["I", "1c", "2/3", "1/3", 0.0832], ["I", "1c", "2/3", "1/3", 0.4165], ["I", "1c", "2/3", "1/3", 0.7498]], "relaxed_in": "r²SCAN+rVV10", "starting_structure": "a calculated one from the Materials Project"}, "values": {"r²SCAN_gap_without_the_coupling_eV": 2.7, "r²SCAN_gap_with_the_coupling_eV": 2.4, "valence_top_at": "A", "conduction_bottom_at": "L", "valence_spin_splitting_meV": 0, "valence_spin_splitting_coefficient_α_eV_Å": "under 0.05", "conduction_spin_splitting_meV": 0, "conduction_spin_splitting_coefficient_α_eV_Å": 0.08}, "measured": ["Measured on CdI2 (P63mc): band gap 3.47 eV (an indirect gap, at an unstated temperature, from the absorption edge).", "Measured on CdI2 (phase not stated): band gap 3.5 eV."], "ground_state": {"method": "r²SCAN+rVV10", "program": "dft", "energy_above_hull_meV_per_atom": 0, "magnetic_order": "none"}, "notes_on_the_results": {"notes": ["Without the coupling, the conduction edge at L has three levels within 276 meV. With it, the second pair of levels there lies 256 meV higher than the first, and the third 275 meV higher. The closest fit to one threefold level has a split-off energy of under 1 meV. That doesn't count as a value, since unrelated levels can fit so small an energy by chance.", "Without the coupling, the valence edge isn't a threefold level that lies clear of the other bands, so it gets no split-off energy.", "Spins at the valence edge: the band's two branches lie within 1 meV of each other. Near A they have no splitting that is linear in k, or one with a coefficient under 0.05 eV Å.", "Spins at the conduction edge: the band's two branches lie within 1 meV of each other. Near L they part by 2αk, with a linear coefficient α of 0.08 eV Å roughly along [2 1 0], under 0.05 along [0 1 0], and next to nothing at right angles to both. The spins keep mostly to one axis, along [0 1 0]. Their component along it makes up 91% of their squared length, with each direction of k weighted by its splitting squared. The points that are equivalent to it, or nearly, have other axes, and over them all the share is 50%. Rashba's pattern makes up 23% of the spins' squared length, with the same weights."]}, "run_times": {"this_property": ["r²SCAN single point, 2 runs (9 atoms): 12 s (36 k-points) and 24 s (162 k-points) on 4 vCPUs (AMD EPYC).", "r²SCAN single point with band energies, 3 runs (9 atoms, 36 k-points): from 15 s (bands at 22 k-points) to 26 s (bands at 30 k-points) on 4 vCPUs (AMD EPYC), summing to 63 s.", "r²SCAN+SOC single point with band energies (9 atoms, 36 k-points, with a search for the band edges over many further k-points): 49 s on 16 vCPUs (AMD EPYC).", "Together these used 20 vCPU-minutes."]}}